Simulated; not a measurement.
{"formula": "BeF2", "space_group": "P6_222", "property": "band gap", "method": {"name": "HSE06, without phonons or spin–orbit coupling, but for the values that name the coupling", "program": "dft"}, "notes": ["The remaining notes are on the crystal's structure and ground state.", "A real form can lie above another if it is made at high pressure or temperature. DFT can also misrank two forms, as r²SCAN puts rutile above anatase, and hcp Co above bcc."], "caution": "The crystal's structure or ground state is in some doubt; see the notes after the results.", "structure": {"cell": {"a": 4.862, "c": 5.33}, "sites": [["Be", "3c", 0.5, 0, 0], ["F", "6j", 0.2093, 0.4186, 0.5]], "relaxed_in": "r²SCAN", "starting_structure": "a calculated one from the Materials Project"}, "values": {"band_gap_eV": 10.43, "gap_type": "indirect", "valence_top_at": "M", "conduction_bottom_at": "Γ", "least_direct_gap_eV": 10.5, "least_direct_gap_at": "Γ", "band_gap_with_spin_orbit_eV": 10.43}, "ground_state": {"method": "r²SCAN", "program": "dft", "energy_above_hull_meV_per_atom": 10, "band_gap_eV": 8.96, "magnetic_order": "none"}, "notes_on_the_results": {"notes": ["Spin–orbit coupling doesn't change the gap in r²SCAN on this structure, and so is taken not to change HSE06's.", "The remaining notes are on the crystal's structure and ground state.", "The crystal lies 10 meV per atom above another structure of this formula, a measured one (COD 4324085) in space group P3_121."], "on_the_method": {"known_error": "In our tests on 19 halides to which it gave over 6 eV, HSE06 was 2 eV narrower than the measured gap on average."}}, "run_times": {"this_property": ["HSE06 single point with band energies (9 atoms, 4×4×4 k-mesh, bands at 3 k-points): 12 s on 16 vCPUs (AMD EPYC).", "r²SCAN+SOC single point with band energies (9 atoms, 5×5×5 k-mesh, with a search for the band edges over many further k-points): 6 s on 16 vCPUs (AMD EPYC).", "Together these used 4.8 vCPU-minutes.", "Of these, the runs added for a study of the band edges with spin–orbit coupling (methods run: r²SCAN+SOC) used 96 vCPU-seconds.", "A calculation may also rest on runs that weren't added for it."]}}